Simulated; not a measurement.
{"formula": "C14H10F6N2", "space_group": "P-1", "property": "spin–orbit splittings at the band edges", "method": {"name": "r²SCAN with spin–orbit coupling", "program": "dft", "known_error": "In our tests on 11 semiconductors with no atom heavier than tellurium, r²SCAN's split-off energies were typically 5% under the measured ones (in Carrier and Wei, arXiv:cond-mat/0403409), while its gaps are usually too narrow, and its spin splittings have had only one test against measurement (Sakano et al., arXiv:1205.3005)."}, "notes": ["The bands, and so the gap, were made self-consistent with spin–orbit coupling, with no atom moved.", "The crystal has an inversion, which with time reversal keeps every level twofold, so no band's spins are split.", "Coordinates of k are in the reciprocal axes of the conventional cell.", "The remaining notes are on the crystal's structure and ground state.", "In a crystal of molecules, the gap in r²SCAN+rVV10 was typically 35 to 45% narrower than by G₀W₀ in our tests."], "values": {"r²SCAN_gap_without_the_coupling_eV": 3.19, "r²SCAN_gap_with_the_coupling_eV": 3.19, "valence_top_at": "zone-boundary point k = (0.5, 0, 0.5)", "conduction_bottom_at": "zone-boundary point k = (0.5, 0, 0.5)", "valence_spin_splitting_meV": 0, "valence_spin_splitting_coefficient_α_eV_Å": 0, "conduction_spin_splitting_meV": 0, "conduction_spin_splitting_coefficient_α_eV_Å": 0}, "structure": {"cell": {"a": 6.441, "b": 9.035, "c": 11.93, "alpha": 84.59, "beta": 78.91, "gamma": 72.32}, "sites": [["C", "2i", 0.0113, 0.4933, 0.3613], ["C", "2i", 0.027, 0.3629, 0.1506], ["C", "2i", 0.0678, 0.2027, 0.4142], ["C", "2i", 0.0645, 0.1357, 0.3001], ["C", "2i", 0.1039, 0.8928, 0.1301], ["C", "2i", 0.1637, 0.3372, 0.3468], ["C", "2i", 0.1748, 0.2579, 0.2308], ["C", "2i", 0.2036, 0.9677, 0.3041], ["C", "2i", 0.2283, 0.0753, 0.4692], ["C", "2i", 0.2282, 0.8605, 0.2276], ["C", "2i", 0.3005, 0.9473, 0.4069], ["C", "2i", 0.3711, 0.3417, 0.3756], ["C", "2i", 0.3879, 0.7014, 0.2311], ["C", "2i", 0.4109, 0.1946, 0.1647], ["H", "2i", 0.0033, 0.1829, 0.8604], ["H", "2i", 0.0997, 0.8469, 0.7193], ["H", "2i", 0.0903, 0.7465, 0.5315], ["H", "2i", 0.002, 0.0127, 0.1232], ["H", "2i", 0.2175, 0.8648, 0.049], ["H", "2i", 0.2719, 0.0874, 0.5502], ["H", "2i", 0.3146, 0.6142, 0.2122], ["H", "2i", 0.4133, 0.8391, 0.432], ["H", "2i", 0.4486, 0.6684, 0.3116], ["H", "2i", 0.4683, 0.3051, 0.8366], ["N", "2i", 0.1076, 0.383, 0.6239], ["N", "2i", 0.4689, 0.6541, 0.5968], ["F", "2i", 0.024, 0.2839, 0.0616], ["F", "2i", 0.0941, 0.4873, 0.1093], ["F", "2i", 0.1818, 0.5847, 0.7955], ["F", "2i", 0.4162, 0.1097, 0.0778], ["F", "2i", 0.4505, 0.8955, 0.769], ["F", "2i", 0.4958, 0.3111, 0.1212]], "relaxed_in": "r²SCAN+rVV10", "starting_structure": "a measured one from the Crystallography Open Database"}, "ground_state": {"method": "r²SCAN+rVV10", "program": "dft", "energy_above_hull_meV_per_atom": 393, "magnetic_order": "none"}, "notes_on_the_results": {"notes": ["Without the coupling, neither edge is a threefold level that lies clear of the other bands, so no split-off energy is given.", "The remaining notes are on the crystal's structure and ground state.", "Its volume ends 9% smaller than in the measured structure from which it began. The calculation leaves out thermal and zero-point expansion."]}, "run_times": {"this_property": ["r²SCAN single point, 2 runs (64 atoms): 21 s (18 k-points) and 39 s (72 k-points) on 16 vCPUs (Intel Xeon).", "r²SCAN single point with band energies, 2 runs (64 atoms, 18 k-points): 35 s (bands at 87 k-points) and 44 s (bands at 55 k-points) on 16 vCPUs (Intel Xeon).", "r²SCAN+SOC single point with band energies (64 atoms, 18 k-points, with a search for the band edges over many further k-points): 38 s on 16 vCPUs (Intel Xeon).", "Together these used 47 vCPU-minutes."]}}